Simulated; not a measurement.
{"material": "amorphous SiO₂/largely crystalline HfO₂ with an oxide layer of 50% Ga and 50% Tc", "family": "dipole layers between amorphous silica and largely crystalline hafnia", "design": {"dopant": "Ga", "codopant": "Tc", "share": 50}, "added_cations_1e14_per_cm2": {"Ga": 3.63, "Tc": 3.63}, "method": "Learned potentials made this structure. NEP89 quenched the two films, and PET-MAD relaxed them, and then, with every mass set to 25 u, melted the middle of the stack at 5000 K, held it at 3200 K for 4.5 ps, cooled it to 1400 K in 9 ps and then to 100 K, and relaxed it. r²SCAN at 500 eV (PAW, Γ point, dipole correction) then relaxed it for up to 12 steps, towards 0.12 eV/Å. Atoms tagged 0 stayed where the potentials put them, and those tagged 2 moved as one body. The undoped stacks' and crystalline oxides' values were calculated beforehand in the DFT code, with the same PAW files. A threshold shift is the vacuum step of a blank, which is the same stack with a layer of HfO₂, less this stack's. In trials with Tc alone, no chain of bonds joined the silica to the hafnia in 8 of 11 cells. The shift of such a cell is that of two separate faces with the oxide between them, and not of a bonded gate stack.", "check_against_measurements": "This method missed its check: for six elements, differences between mean shifts were 0.32 V off, where 0.25 was allowed and predicting no change gives 0.44. That supports a large change's direction, and not its size. The other quantities are unchecked. No measured shift was compared for Ga. No measured shift was compared for Tc.", "limits": "There is no silicon channel, gate metal or fixed charge, and the layer was put at the interface by hand. The potentials have no explicit long-range electrostatics. PET-MAD's energies favour large dipoles more than r²SCAN's do, so it probably exaggerates differences between layers. The slab's free faces can set its gap. The melt's height is fixed by an assumed volume for each oxide, which the added thickness mostly repeats.", "note": "This is one small glass. Its step scatters from glass to glass by 0.6 to 1.2 V, depending on the layer, so only the mean of many is a prediction. A state's shares are as the DFT code divides it among the atoms, and another division would give other shares.", "zero_of_the_shifts": "The blank only adds HfO₂ to HfO₂, which should shift nothing, yet its vacuum step lies 0.26 ± 0.05 V from that of the stack with no layer, for an unknown cause. So the zero of these shifts is unsure by about that much, and those from the blank were mostly more negative than the measured ones. This layer's mean shift is negative from the blank and positive from the stack with no layer, so the calculation doesn't show which way it moves a threshold.", "threshold_shift_of_all_cells_V": {"mean": -0.066, "standard_error": 0.079, "cells": 108, "mean_from_the_stack_with_no_layer": 0.228}, "r2SCAN": {"vacuum_step_hafnia_less_silica_eV": -2.994, "slab_gap_eV": 1.427, "highest_filled_state_shares": {"O": 0.96, "Si": 0.03, "Hf": 0.0, "Tc": 0.0, "Ga": 0.01}, "lowest_empty_state_shares": {"O": 0.48, "Si": 0.0, "Hf": 0.03, "Tc": 0.48, "Ga": 0.01}, "threshold_shift_V": 1.402, "largest_force_left_eV_per_angstrom": 0.084, "dopants": {"Ga": {"effective_coordination_number": 3.79, "oxygen_bond_angstrom": 1.842, "share_of_its_oxygens_on_Si": 0.53, "share_of_its_oxygens_on_Hf": 0.47}, "Tc": {"effective_coordination_number": 4.14, "oxygen_bond_angstrom": 1.741, "share_of_its_oxygens_on_Si": 0.12, "share_of_its_oxygens_on_Hf": 0.41}}, "Si_O_Si_bridges": 42, "oxygens_on_one_Si": 12, "O_O_bonds": 0}, "structure_from_the_learned_potentials": {"cell_angstrom": [10.5, 10.5, 30.0], "elements": "O O O Si O Si O Si O O O Si Si O Si O Si O O Si O O O Si Si O O O Si Si O Si O Si O Si O Si O Si O O Si O Si O O O O Si O O O O O O O O O O Si O Si O Si O O O O O Si O O O O O Hf O Hf Hf Hf Hf O O O O Hf O O Hf O O Hf O O Hf O O Hf O O O Hf O O O O Hf O Hf Hf O O O Hf O Hf O Hf O Hf O O Hf O O O O O O O O O O Hf Hf O Hf O Hf O O Hf O O Tc O O O O O O O Ga O O Ga Ga O O O O O O Tc O Tc O O Ga O Tc", "tags": "0001011001011100000101101101110001101010100110110100101011000011010100011111211122112121222222122211211121212212221112121112222121121121221221121111111111111111111111111111", "positions_angstrom": [[5.747, 2.725, 7.426], [1.735, 3.892, 5.457], [0.318, 4.396, 7.604], [6.323, 3.008, 8.918], [6.294, 5.914, 7.286], [1.468, 3.468, 15.941], [0.459, 3.982, 10.156], [0.259, 4.372, 5.977], [9.318, 0.576, 5.196], [0.092, 4.84, 12.535], [5.131, 6.697, 5.19], [9.95, 8.828, 11.121], [1.127, 4.871, 8.946], [0.678, 2.224, 12.242], [8.843, 1.992, 5.856], [10.344, 5.91, 5.573], [7.461, 5.685, 8.388], [9.013, 8.357, 5.836], [1.593, 8.544, 7.56], [6.973, 8.963, 10.604], [6.5, 4.325, 5.235], [5.832, 8.988, 9.412], [10.046, 10.157, 12.073], [5.953, 2.95, 5.837], [1.606, 8.029, 9.103], [6.406, 7.908, 11.7], [3.918, 0.04, 8.423], [1.049, 6.498, 9.163], [0.25, 6.378, 13.034], [4.334, 8.962, 8.768], [9.634, 3.344, 5.366], [9.035, 6.769, 6.038], [1.346, 0.962, 8.228], [0.915, 3.736, 11.689], [5.54, 5.218, 15.924], [6.416, 5.857, 5.657], [0.637, 8.914, 10.034], [2.049, 9.017, 6.077], [7.127, 1.757, 9.495], [10.226, 0.905, 8.259], [7.095, 6.292, 9.853], [4.352, 7.884, 7.529], [3.193, 3.701, 6.186], [2.684, 4.532, 9.04], [6.224, 6.345, 11.257], [0.735, 9.336, 5.22], [3.119, 8.328, 9.67], [6.87, 5.464, 12.504], [9.304, 1.963, 7.425], [8.131, 1.141, 10.566], [8.743, 6.346, 7.61], [9.842, 10.011, 7.532], [1.65, 1.766, 16.068], [4.4, 3.028, 5.272], [8.553, 8.603, 10.298], [3.531, 5.275, 6.666], [5.183, 3.374, 9.969], [2.711, 4.229, 15.122], [7.236, 1.981, 5.521], [2.794, 10.474, 6.185], [9.833, 9.723, 5.932], [7.792, 6.409, 5.082], [9.943, 1.194, 12.661], [8.644, 1.882, 11.929], [3.943, 6.858, 6.293], [9.542, 0.877, 9.739], [7.516, 4.09, 8.705], [10.172, 7.514, 12.056], [2.828, 7.73, 5.479], [3.059, 2.506, 7.308], [2.815, 0.906, 7.537], [7.193, 10.449, 11.177], [5.684, 0.549, 20.678], [3.136, 1.895, 19.025], [8.066, 5.283, 20.162], [0.262, 5.135, 19.716], [0.469, 5.646, 24.487], [5.619, 6.788, 20.807], [9.085, 3.818, 19.345], [0.682, 6.817, 20.772], [2.22, 8.31, 23.383], [7.468, 5.647, 24.487], [1.54, 9.984, 14.071], [2.447, 5.549, 20.868], [7.469, 6.899, 22.904], [4.055, 4.497, 19.152], [9.218, 8.31, 23.386], [6.416, 8.812, 16.019], [7.466, 4.175, 23.1], [5.715, 3.059, 23.389], [0.467, 9.425, 23.1], [9.216, 4.499, 24.915], [7.469, 0.394, 24.493], [7.466, 1.648, 22.912], [4.652, 5.654, 13.665], [0.468, 0.393, 24.494], [5.723, 9.747, 24.915], [2.218, 4.497, 24.917], [0.457, 1.367, 20.78], [0.344, 2.624, 19.242], [7.471, 9.428, 23.096], [8.017, 8.209, 19.048], [7.484, 1.42, 20.724], [9.225, 2.724, 21.269], [5.713, 1.691, 24.866], [5.94, 3.246, 13.978], [2.216, 6.939, 24.855], [3.971, 4.72, 17.057], [5.718, 6.942, 24.857], [3.967, 5.646, 24.485], [3.501, 1.166, 17.242], [3.964, 4.173, 23.097], [9.216, 9.745, 24.918], [9.22, 1.689, 24.866], [4.422, 5.244, 21.006], [9.044, 4.588, 17.414], [7.609, 7.06, 20.579], [2.215, 1.687, 24.868], [1.854, 7.915, 17.381], [5.715, 4.501, 24.911], [4.045, 1.619, 20.806], [5.348, 3.292, 21.285], [1.968, 3.961, 17.436], [2.216, 3.056, 23.392], [0.468, 6.898, 22.902], [3.968, 6.899, 22.902], [2.22, 9.744, 24.913], [8.966, 0.198, 20.309], [9.22, 6.94, 24.859], [2.861, 7.968, 15.478], [2.453, 0.393, 21.158], [0.468, 1.646, 22.91], [2.161, 2.898, 21.25], [0.331, 9.546, 16.771], [9.216, 3.058, 23.391], [1.934, 3.981, 19.501], [3.965, 1.647, 22.91], [5.721, 8.31, 23.383], [6.755, 0.867, 15.23], [3.97, 0.394, 24.493], [3.972, 9.426, 23.099], [9.394, 7.807, 21.297], [9.542, 9.424, 18.693], [0.468, 4.173, 23.1], [0.674, 10.373, 19.477], [3.103, 9.305, 14.403], [9.831, 1.08, 14.277], [3.967, 8.938, 13.03], [9.872, 6.433, 14.402], [2.933, 9.449, 18.222], [4.687, 5.978, 10.995], [7.597, 2.526, 19.152], [1.821, 6.614, 13.337], [2.91, 5.174, 13.509], [3.893, 0.025, 15.354], [8.309, 10.47, 17.369], [2.262, 9.529, 19.949], [3.853, 4.504, 10.38], [0.064, 3.994, 15.456], [2.116, 8.187, 21.196], [0.451, 6.396, 16.741], [0.54, 7.872, 18.98], [2.554, 4.135, 11.914], [4.363, 2.751, 16.733], [6.232, 4.862, 14.211], [7.84, 4.925, 14.919], [6.727, 10.368, 16.564], [5.408, 0.346, 17.628], [3.099, 6.472, 17.622], [0.425, 0.362, 15.498], [8.395, 6.936, 16.507], [9.477, 5.722, 16.091]]}, "structure_after_r2SCAN": {"cell_angstrom": [10.5, 10.5, 30.0], "elements": "O O O Si O Si O Si O O O Si Si O Si O Si O O Si O O O Si Si O O O Si Si O Si O Si O Si O Si O Si O O Si O Si O O O O Si O O O O O O O O O O Si O Si O Si O O O O O Si O O O O O Hf O Hf Hf Hf Hf O O O O Hf O O Hf O O Hf O O Hf O O Hf O O O Hf O O O O Hf O Hf Hf O O O Hf O Hf O Hf O Hf O O Hf O O O O O O O O O O Hf Hf O Hf O Hf O O Hf O O Tc O O O O O O O Ga O O Ga Ga O O O O O O Tc O Tc O O Ga O Tc", "tags": "0001011001011100000101101101110001101010100110110100101011000011010100011111211122112121222222122211211121212212221112121112222121121121221221121111111111111111111111111111", "positions_angstrom": [[5.747, 2.725, 7.426], [1.735, 3.892, 5.457], [0.318, 4.396, 7.604], [6.325, 3.01, 8.905], [6.294, 5.914, 7.286], [1.573, 3.721, 15.782], [0.494, 3.966, 10.104], [0.259, 4.372, 5.977], [9.318, 0.576, 5.196], [0.088, 4.854, 12.44], [5.131, 6.697, 5.19], [9.923, 8.878, 11.046], [1.137, 4.895, 8.917], [0.703, 2.236, 12.169], [8.843, 1.992, 5.856], [10.344, 5.91, 5.573], [7.461, 5.685, 8.388], [9.013, 8.357, 5.836], [1.593, 8.544, 7.56], [6.946, 9.006, 10.586], [6.5, 4.325, 5.235], [5.812, 9.016, 9.404], [10.028, 10.175, 12.055], [5.953, 2.95, 5.837], [1.599, 8.044, 9.098], [6.388, 7.941, 11.679], [3.918, 0.04, 8.423], [1.035, 6.515, 9.178], [0.245, 6.402, 12.876], [4.318, 8.965, 8.756], [9.634, 3.344, 5.366], [9.035, 6.769, 6.038], [1.346, 0.962, 8.228], [0.947, 3.75, 11.632], [5.701, 5.471, 15.82], [6.416, 5.857, 5.657], [0.626, 8.97, 9.986], [2.049, 9.017, 6.077], [7.111, 1.738, 9.459], [10.226, 0.905, 8.259], [7.078, 6.332, 9.82], [4.352, 7.884, 7.529], [3.193, 3.701, 6.186], [2.698, 4.576, 8.981], [6.198, 6.395, 11.196], [0.735, 9.336, 5.22], [3.11, 8.332, 9.672], [6.896, 5.472, 12.38], [9.304, 1.963, 7.425], [8.113, 1.149, 10.535], [8.743, 6.346, 7.61], [9.842, 10.011, 7.532], [1.769, 2.022, 15.93], [4.4, 3.028, 5.272], [8.517, 8.664, 10.242], [3.531, 5.275, 6.666], [5.194, 3.38, 9.967], [2.82, 4.447, 14.963], [7.236, 1.981, 5.521], [2.794, 10.474, 6.185], [9.833, 9.723, 5.932], [7.792, 6.409, 5.082], [9.94, 1.24, 12.576], [8.638, 1.929, 11.868], [3.943, 6.858, 6.293], [9.534, 0.868, 9.735], [7.516, 4.09, 8.705], [10.136, 7.519, 11.909], [2.828, 7.73, 5.479], [3.059, 2.506, 7.308], [2.815, 0.906, 7.537], [7.172, 10.48, 11.194], [5.825, 0.854, 20.484], [3.307, 2.142, 18.798], [8.162, 5.624, 19.905], [0.36, 5.451, 19.527], [0.593, 5.979, 24.254], [5.739, 7.121, 20.594], [9.187, 4.12, 19.152], [0.805, 7.15, 20.546], [2.344, 8.644, 23.15], [7.592, 5.98, 24.254], [1.699, 10.503, 13.874], [2.558, 5.89, 20.654], [7.594, 7.232, 22.671], [4.144, 4.838, 18.938], [9.342, 8.643, 23.152], [6.878, 9.358, 15.612], [7.591, 4.508, 22.867], [5.84, 3.392, 23.156], [0.592, 9.758, 22.867], [9.341, 4.832, 24.682], [7.594, 0.728, 24.26], [7.59, 1.981, 22.679], [4.721, 5.901, 13.606], [0.593, 0.727, 24.261], [5.847, 10.08, 24.682], [2.342, 4.83, 24.684], [0.603, 1.666, 20.559], [0.471, 2.931, 19.051], [7.595, 9.761, 22.863], [8.142, 8.542, 18.772], [7.628, 1.715, 20.519], [9.34, 3.044, 21.056], [5.837, 2.024, 24.633], [5.764, 3.404, 13.888], [2.341, 7.272, 24.622], [4.086, 4.999, 16.835], [5.842, 7.275, 24.624], [4.091, 5.98, 24.252], [3.672, 1.41, 17.024], [4.089, 4.506, 22.864], [9.34, 10.079, 24.685], [9.344, 2.022, 24.633], [4.532, 5.583, 20.778], [9.173, 4.706, 17.217], [7.724, 7.401, 20.315], [2.34, 2.02, 24.635], [1.921, 8.203, 17.101], [5.84, 4.834, 24.678], [4.194, 1.938, 20.579], [5.463, 3.627, 21.058], [2.056, 4.246, 17.263], [2.34, 3.389, 23.159], [0.592, 7.231, 22.669], [4.093, 7.232, 22.669], [2.345, 10.078, 24.68], [9.124, 0.503, 20.133], [9.345, 7.273, 24.626], [2.866, 8.373, 15.157], [2.607, 0.7, 20.93], [0.592, 1.98, 22.677], [2.298, 3.215, 21.023], [0.422, 9.799, 16.571], [9.34, 3.392, 23.158], [2.028, 4.315, 19.297], [4.089, 1.981, 22.677], [5.845, 8.644, 23.15], [7.037, 1.507, 15.15], [4.095, 0.727, 24.26], [4.097, 9.76, 22.866], [9.507, 8.139, 21.048], [9.695, 9.734, 18.49], [0.592, 4.507, 22.867], [0.831, 10.684, 19.25], [3.219, 9.723, 14.136], [9.798, 1.201, 14.194], [3.982, 9.322, 12.718], [9.805, 6.533, 14.208], [3.036, 9.724, 17.951], [4.661, 6.002, 10.959], [7.701, 2.822, 18.958], [1.802, 6.684, 13.185], [3.012, 5.346, 13.322], [4.138, 0.339, 15.094], [8.546, 10.966, 17.244], [2.425, 9.844, 19.698], [3.859, 4.512, 10.312], [0.168, 4.211, 15.273], [2.24, 8.519, 20.963], [0.424, 6.7, 16.531], [0.676, 8.171, 18.75], [2.581, 4.168, 11.854], [4.469, 3.021, 16.535], [6.266, 4.968, 14.085], [7.886, 4.872, 14.748], [7.014, 10.855, 16.345], [5.609, 0.607, 17.384], [3.155, 6.755, 17.273], [0.512, 0.674, 15.372], [8.286, 6.955, 16.307], [9.512, 5.89, 15.91]]}, "run_times": ["melt and quench of 2 cells with the learned potential PET-MAD, 64 runs (172 atoms): 3,094 to 6,171 s each on 4 vCPUs (AMD EPYC, Intel Xeon).", "r²SCAN relaxation, 128 runs (172 atoms): 133 to 1,219 s each on 16 vCPUs (AMD EPYC, Intel Xeon).", "HSE06 single point, 4 runs (172 atoms): 680 to 1,584 s each on 16 vCPUs (AMD EPYC, Intel Xeon)."]}